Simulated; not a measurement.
{"material": "amorphous SiO₂/largely crystalline HfO₂ with an oxide layer of 75% Lu and 25% Sc", "family": "dipole layers between amorphous silica and largely crystalline hafnia", "design": {"dopant": "Sc", "codopant": "Lu", "share": 75}, "added_cations_1e14_per_cm2": {"Lu": 5.44, "Sc": 1.81}, "method": "Learned potentials made this structure. NEP89 quenched the two films, and PET-MAD relaxed them, and then, with every mass set to 25 u, melted the middle of the stack at 5000 K, held it at 3200 K for 4.5 ps, cooled it to 1400 K in 9 ps and then to 100 K, and relaxed it. r²SCAN at 500 eV (PAW, Γ point, dipole correction) then relaxed it for up to 12 steps, towards 0.12 eV/Å. Atoms tagged 0 stayed where the potentials put them, and those tagged 2 moved as one body. The undoped stacks' and crystalline oxides' values were calculated beforehand in the DFT code, with the same PAW files. A threshold shift is the vacuum step of a blank, which is the same stack with a layer of HfO₂, less this stack's.", "check_against_measurements": "This method missed its check: for six elements, differences between mean shifts were 0.32 V off, where 0.25 was allowed and predicting no change gives 0.44. That supports a large change's direction, and not its size. The other quantities are unchecked. No measured shift was compared for Lu. Measured with Sc alone, in other stacks: −0.05 V for a whole film of its oxide, with fixed charge taken out (Adachi et al., ECS Transactions 11(4), 157, 2007).", "limits": "There is no silicon channel, gate metal or fixed charge, and the layer was put at the interface by hand. The potentials have no explicit long-range electrostatics. PET-MAD's energies favour large dipoles more than r²SCAN's do, so it probably exaggerates differences between layers. The slab's free faces can set its gap. The melt's height is fixed by an assumed volume for each oxide, which the added thickness mostly repeats.", "note": "This is one small glass. Its step scatters from glass to glass by 0.6 to 1.2 V, depending on the layer, so only the mean of many is a prediction. A state's shares are as the DFT code divides it among the atoms, and another division would give other shares.", "zero_of_the_shifts": "The blank only adds HfO₂ to HfO₂, which should shift nothing, yet its vacuum step lies 0.26 ± 0.05 V from that of the stack with no layer, for an unknown cause. So the zero of these shifts is unsure by about that much, and those from the blank were mostly more negative than the measured ones. This layer's mean shift is negative from the blank and positive from the stack with no layer, so the calculation doesn't show which way it moves a threshold.", "threshold_shift_of_all_cells_V": {"mean": -0.256, "standard_error": 0.078, "cells": 124, "mean_from_the_stack_with_no_layer": 0.012}, "r2SCAN": {"vacuum_step_hafnia_less_silica_eV": -2.081, "slab_gap_eV": 3.637, "highest_filled_state_shares": {"O": 0.93, "Si": 0.01, "Hf": 0.0, "Lu": 0.01, "Sc": 0.04}, "lowest_empty_state_shares": {"O": 0.4, "Si": 0.0, "Hf": 0.59, "Lu": 0.0, "Sc": 0.0}, "threshold_shift_V": 0.22, "largest_force_left_eV_per_angstrom": 0.281, "dopants": {"Lu": {"effective_coordination_number": 5.3, "oxygen_bond_angstrom": 2.191, "share_of_its_oxygens_on_Si": 0.57, "share_of_its_oxygens_on_Hf": 0.53}, "Sc": {"effective_coordination_number": 4.37, "oxygen_bond_angstrom": 2.035, "share_of_its_oxygens_on_Si": 0.33, "share_of_its_oxygens_on_Hf": 0.44}}, "Si_O_Si_bridges": 40, "oxygens_on_one_Si": 18, "O_O_bonds": 0}, "structure_from_the_learned_potentials": {"cell_angstrom": [10.5, 10.5, 29.0], "elements": "O O O O Si O Si O O O O O Si O O Si Si Si O Si Si O O O Si O Si O O Si O O O Si O O O O O Si Si O O Si O O O O O Si Si O O O O O O Si Si O Si O O O Si Si O O Si O O Si O Hf Hf O O O O O O O O O O O O Hf O O Hf Hf O O O Hf Hf O O Hf O Hf Hf O Hf Hf Hf Hf O O Hf O Hf O O O O O O O O O O Hf O O O O Hf Hf Hf Hf O O O O Hf O Hf O O Hf O O O Lu O O Lu Lu O O Lu O O Lu O Sc Sc O O O O Lu", "tags": "01001111001000010100011011110001001000001110110010001011111100011010110121211222221112211222122211121112112111222212111121112122211212222221211111111111111111111111", "positions_angstrom": [[7.958, 3.794, 7.754], [6.264, 8.584, 10.116], [5.118, 6.359, 5.454], [9.864, 5.05, 6.203], [2.928, 9.641, 9.688], [0.704, 3.182, 9.9], [3.852, 2.837, 11.054], [6.877, 7.758, 12.613], [9.252, 0.925, 7.905], [0.346, 1.408, 5.772], [2.781, 2.05, 12.114], [6.62, 9.999, 7.768], [1.799, 3.466, 8.716], [5.679, 4.941, 7.542], [5.818, 0.955, 5.595], [10.417, 9.318, 11.694], [1.825, 1.175, 6.45], [6.81, 7.359, 11.037], [1.164, 7.209, 6.66], [4.845, 2.131, 6.145], [5.746, 4.946, 5.91], [7.474, 0.845, 9.854], [4.181, 2.117, 17.917], [1.703, 10.051, 6.455], [2.6, 0.242, 11.921], [5.754, 6.109, 10.919], [10.488, 6.943, 13.655], [6.572, 3.494, 9.799], [5.318, 7.782, 7.783], [0.31, 5.913, 7.234], [3.46, 8.271, 6.109], [4.373, 6.554, 13.141], [8.858, 8.914, 8.934], [5.643, 9.071, 8.717], [2.94, 9.01, 11.204], [2.117, 8.838, 8.534], [7.311, 4.863, 5.445], [4.976, 3.59, 5.393], [1.847, 2.175, 7.738], [2.095, 8.552, 6.935], [9.409, 7.54, 9.53], [0.696, 8.166, 12.794], [5.244, 1.904, 11.095], [9.296, 1.217, 6.276], [8.033, 2.56, 11.731], [3.251, 3.387, 9.612], [4.357, 10.012, 9.034], [9.771, 6.56, 8.26], [8.218, 6.846, 10.398], [6.4, 3.652, 8.226], [5.002, 7.804, 6.183], [8.697, 2.614, 5.699], [0.055, 8.115, 10.52], [8.28, 0.032, 5.726], [9.923, 0.155, 10.388], [3.413, 9.889, 17.142], [4.19, 4.174, 11.935], [8.797, 0.042, 9.212], [4.824, 2.53, 16.4], [6.405, 5.122, 13.294], [6.719, 10.214, 6.13], [3.318, 1.574, 5.872], [5.481, 2.404, 7.655], [0.959, 0.087, 12.211], [1.924, 10.067, 16.36], [8.514, 4.124, 6.257], [2.465, 0.601, 10.239], [6.064, 8.851, 5.506], [6.851, 2.128, 10.668], [9.617, 7.696, 14.876], [1.253, 4.799, 7.967], [5.145, 5.418, 12.259], [6.231, 2.413, 21.783], [7.148, 9.574, 19.787], [7.696, 2.411, 23.176], [10.418, 7.69, 19.956], [1.857, 8.832, 15.336], [0.978, 5.914, 21.786], [0.979, 9.418, 21.783], [0.981, 2.417, 21.793], [8.954, 9.427, 21.585], [3.742, 7.667, 23.542], [6.819, 6.211, 16.131], [7.651, 0.846, 19.169], [5.402, 8.078, 19.936], [6.548, 4.159, 23.605], [3.706, 9.428, 21.586], [0.931, 9.441, 19.469], [1.146, 2.349, 18.641], [3.741, 4.165, 23.552], [5.118, 7.662, 22.076], [7.701, 5.91, 23.174], [1.112, 3.665, 15.941], [1.304, 7.666, 23.595], [8.957, 2.414, 21.594], [5.112, 0.664, 22.075], [6.092, 7.08, 14.336], [2.515, 0.297, 19.623], [2.398, 4.302, 19.375], [10.362, 0.667, 22.078], [9.678, 5.712, 17.502], [6.328, 7.152, 17.865], [4.039, 9.52, 19.168], [6.554, 7.662, 23.601], [3.137, 6.142, 19.271], [5.238, 9.748, 15.961], [7.701, 9.415, 23.172], [2.934, 2.385, 19.517], [5.245, 0.541, 19.962], [9.505, 3.088, 17.353], [2.451, 5.914, 23.172], [6.228, 9.413, 21.786], [2.449, 2.415, 23.18], [8.988, 4.166, 23.549], [9.141, 0.568, 15.369], [1.297, 0.664, 23.604], [1.689, 1.007, 15.715], [4.488, 8.119, 15.072], [7.316, 5.723, 18.717], [6.169, 3.221, 17.075], [8.988, 0.663, 23.55], [2.606, 8.122, 19.482], [1.762, 6.108, 17.79], [9.143, 6.161, 19.439], [6.545, 0.664, 23.601], [9.599, 5.86, 12.909], [3.739, 0.667, 23.548], [1.3, 4.168, 23.607], [10.366, 7.667, 22.073], [6.112, 2.426, 19.073], [0.825, 4.207, 17.8], [10.365, 4.163, 22.081], [7.723, 3.454, 19.048], [8.955, 5.916, 21.589], [8.993, 7.668, 23.542], [3.708, 5.912, 21.589], [2.45, 9.418, 23.17], [3.706, 2.419, 21.594], [5.113, 4.16, 22.08], [10.164, 4.405, 19.855], [6.23, 5.91, 21.79], [7.92, 4.38, 17.062], [5.843, 9.317, 17.863], [4.572, 6.328, 18.024], [3.92, 3.352, 15.419], [9.444, 2.238, 19.327], [5.33, 1.163, 15.697], [1.304, 6.408, 14.471], [0.714, 7.283, 16.331], [2.837, 8.158, 13.496], [0.817, 9.473, 17.478], [0.023, 2.756, 13.464], [8.411, 4.202, 13.158], [8.039, 8.101, 18.891], [4.938, 3.735, 19.965], [10.444, 2.011, 11.404], [9.053, 9.549, 12.516], [8.686, 9.485, 14.427], [9.886, 2.34, 15.419], [10.272, 0.409, 20.038], [3.342, 10.302, 13.299], [8.36, 3.771, 15.186], [6.878, 8.887, 15.187], [2.22, 2.628, 14.427]]}, "structure_after_r2SCAN": {"cell_angstrom": [10.5, 10.5, 29.0], "elements": "O O O O Si O Si O O O O O Si O O Si Si Si O Si Si O O O Si O Si O O Si O O O Si O O O O O Si Si O O Si O O O O O Si Si O O O O O O Si Si O Si O O O Si Si O O Si O O Si O Hf Hf O O O O O O O O O O O O Hf O O Hf Hf O O O Hf Hf O O Hf O Hf Hf O Hf Hf Hf Hf O O Hf O Hf O O O O O O O O O O Hf O O O O Hf Hf Hf Hf O O O O Hf O Hf O O Hf O O O Lu O O Lu Lu O O Lu O O Lu O Sc Sc O O O O Lu", "tags": "01001111001000010100011011110001001000001110110010001011111100011010110121211222221112211222122211121112112111222212111121112122211212222221211111111111111111111111", "positions_angstrom": [[7.958, 3.794, 7.754], [6.272, 8.613, 10.1], [5.118, 6.359, 5.454], [9.864, 5.05, 6.203], [2.924, 9.661, 9.685], [0.706, 3.203, 9.901], [3.848, 2.748, 10.996], [6.849, 7.757, 12.478], [9.252, 0.925, 7.905], [0.346, 1.408, 5.772], [2.85, 1.987, 12.148], [6.62, 9.999, 7.768], [1.799, 3.466, 8.716], [5.679, 4.941, 7.542], [5.818, 0.955, 5.595], [10.401, 9.382, 11.537], [1.825, 1.175, 6.45], [6.792, 7.328, 10.928], [1.164, 7.209, 6.66], [4.845, 2.131, 6.145], [5.746, 4.946, 5.91], [7.495, 0.801, 9.828], [3.908, 2.401, 17.546], [1.703, 10.051, 6.455], [2.618, 0.232, 11.955], [5.71, 6.102, 10.744], [10.251, 7.06, 13.483], [6.557, 3.468, 9.798], [5.318, 7.782, 7.783], [0.31, 5.913, 7.234], [3.46, 8.271, 6.109], [4.202, 6.56, 12.869], [8.858, 8.914, 8.934], [5.643, 9.071, 8.717], [2.922, 9.06, 11.24], [2.117, 8.838, 8.534], [7.311, 4.863, 5.445], [4.976, 3.59, 5.393], [1.847, 2.175, 7.738], [2.095, 8.552, 6.935], [9.415, 7.534, 9.501], [0.548, 8.231, 12.656], [5.237, 1.816, 11.037], [9.296, 1.217, 6.276], [8.002, 2.503, 11.666], [3.251, 3.339, 9.576], [4.357, 10.012, 9.034], [9.771, 6.56, 8.26], [8.201, 6.817, 10.312], [6.4, 3.652, 8.226], [5.002, 7.804, 6.183], [8.697, 2.614, 5.699], [0.105, 8.123, 10.41], [8.28, 0.032, 5.726], [10.038, 0.151, 10.26], [3.066, 10.245, 16.686], [4.157, 4.124, 11.819], [8.812, 0.022, 9.178], [4.585, 2.795, 16.048], [6.277, 5.188, 13.132], [6.719, 10.214, 6.13], [3.318, 1.574, 5.872], [5.481, 2.404, 7.655], [0.971, 0.11, 12.197], [1.56, 10.348, 15.976], [8.514, 4.124, 6.257], [2.513, 0.629, 10.254], [6.064, 8.851, 5.506], [6.831, 2.068, 10.613], [9.299, 7.844, 14.603], [1.253, 4.799, 7.967], [5.054, 5.42, 12.069], [5.916, 2.694, 21.381], [6.805, 9.867, 19.329], [7.38, 2.692, 22.774], [10.105, 7.973, 19.555], [1.54, 9.052, 15.034], [0.662, 6.194, 21.384], [0.663, 9.699, 21.381], [0.665, 2.697, 21.391], [8.638, 9.707, 21.183], [3.427, 7.948, 23.14], [6.646, 6.428, 15.829], [7.352, 1.15, 18.79], [5.103, 8.372, 19.504], [6.233, 4.44, 23.203], [3.39, 9.708, 21.184], [0.658, 9.721, 19.108], [0.856, 2.61, 18.285], [3.425, 4.446, 23.151], [4.803, 7.942, 21.674], [7.385, 6.191, 22.773], [0.852, 3.932, 15.686], [0.988, 7.947, 23.193], [8.641, 2.695, 21.192], [4.797, 0.944, 21.673], [5.855, 7.17, 14.115], [2.229, 0.569, 19.208], [2.092, 4.569, 19.056], [10.047, 0.947, 21.676], [9.37, 5.976, 17.166], [5.942, 7.46, 17.471], [3.759, 9.82, 18.66], [6.238, 7.942, 23.199], [2.843, 6.406, 18.908], [4.678, 10.001, 15.218], [7.385, 9.696, 22.77], [2.642, 2.644, 19.122], [4.942, 0.81, 19.555], [9.235, 3.329, 17.024], [2.135, 6.194, 22.77], [5.912, 9.694, 21.384], [2.134, 2.696, 22.778], [8.673, 4.446, 23.147], [8.889, 0.694, 14.973], [0.981, 0.944, 23.202], [1.305, 1.282, 15.312], [4.207, 7.997, 14.993], [6.966, 6.056, 18.384], [5.91, 3.502, 16.723], [8.672, 0.944, 23.148], [2.336, 8.416, 19.042], [1.444, 6.386, 17.488], [8.775, 6.456, 19.065], [6.23, 0.944, 23.199], [9.49, 5.952, 12.668], [3.423, 0.947, 23.147], [0.984, 4.448, 23.205], [10.05, 7.947, 21.671], [5.829, 2.725, 18.712], [0.522, 4.498, 17.514], [10.049, 4.444, 21.679], [7.433, 3.768, 18.689], [8.64, 6.197, 21.187], [8.677, 7.948, 23.14], [3.392, 6.192, 21.187], [2.134, 9.699, 22.768], [3.39, 2.699, 21.192], [4.797, 4.441, 21.678], [9.848, 4.684, 19.494], [5.914, 6.19, 21.388], [7.648, 4.635, 16.713], [5.45, 9.564, 17.346], [4.268, 6.504, 17.663], [3.704, 3.682, 15.104], [9.148, 2.515, 18.972], [5.08, 1.433, 15.356], [1.05, 6.568, 14.363], [0.342, 7.594, 16.144], [2.613, 8.01, 13.417], [0.468, 9.782, 17.12], [-0.145, 2.974, 13.247], [8.3, 4.297, 12.905], [7.723, 8.41, 18.46], [4.652, 4.042, 19.593], [10.349, 2.02, 11.331], [8.966, 9.62, 12.23], [8.329, 9.622, 14.059], [9.675, 2.441, 15.192], [9.988, 0.686, 19.653], [3.439, 10.226, 13.373], [8.142, 3.898, 14.892], [6.411, 9.173, 14.656], [1.948, 3.029, 14.172]]}, "run_times": ["melt and quench of 2 cells with the learned potential PET-MAD, 64 runs (164 atoms): 2,024 to 5,140 s each on 4 vCPUs (AMD EPYC, Intel Xeon).", "r²SCAN relaxation, 128 runs (164 atoms): 130 to 1,020 s each on 16 vCPUs (AMD EPYC, Intel Xeon).", "HSE06 single point, 4 runs (164 atoms): 425 to 596 s each on 16 vCPUs (AMD EPYC)."]}